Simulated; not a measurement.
{"formula": "Sc2Pt9In", "space_group": "P4/mmm", "property": "optical response and colour of a metal", "method": {"name": "r²SCAN", "program": "dft", "known_error": "In our tests on 21 metals, its reflectance near 633 nm missed the measured one by 4 percentage points in the median, but by 19 to 28 in copper, TiN and AuAl₂, and in an earlier test by 38 in VN."}, "notes": ["The spectrum is that of independent particles, without local fields or spin–orbit coupling. The free electrons' damping isn't calculated, but taken as 0.1 eV. The transitions between bands are smeared by 0.1 eV, and their lifetimes, which would smooth peaks and dips, are left out.", "A reflectance is a flat surface's at normal incidence, and the colour is that of its mirror reflection in daylight. They and ε are means over polarisations. The film is free-standing and has that mean ε, and the sunlight is AM1.5G. The sphere is far smaller than the wavelength, and a value for a range is a mean over photon energy.", "The lowest plasmon is taken as the first energy at which ε₁ rises through zero with an ε₂ under 2, or under 5 if that zero is sharp. The strongest peak of energy loss can lie far higher. Over 8 eV ε₁ often grazes zero, so the plasmon can be many eV wide, and another zero could have counted. Its energy hasn't been tested against measurement."], "structure": {"cell": {"a": 3.989, "c": 11.984}, "sites": [["Sc", "2g", 0, 0, 0.3335], ["Pt", "1c", 0.5, 0.5, 0], ["Pt", "2e", 0, 0.5, 0.5], ["Pt", "2h", 0.5, 0.5, 0.3345], ["Pt", "4i", 0, 0.5, 0.1704], ["In", "1a", 0, 0, 0]], "relaxed_in": "r²SCAN", "starting_structure": "a calculated one from the Alexandria database"}, "values": {"unscreened_plasma_energy_of_free_electrons_eV": 4.24, "least_unscreened_plasma_energy_over_polarisations_eV": 3.87, "polarisation_of_plasmon_and_onset": "across c", "lowest_plasmon_eV": 23.9, "interband_onset_eV": null, "reflectance_percent": {"450 nm": 66, "550 nm": 61, "633 nm": 58, "650 nm": 56}, "permittivity_at_633_nm": {"ε1": 16, "ε2": 34}, "interband_ε2": {"0.5 eV": 44, "0.75 eV": 39, "1 eV": 33, "1.25 eV": 29, "1.5 eV": 23, "2 eV": 36, "3 eV": 17, "5 eV": 8.2}, "colour_CIELAB": {"L*": 82, "a*": 0, "b*": -4, "C*": 4}, "sunlight_absorbed_by_an_opaque_piece_percent": 40, "daylight_through_a_10_nm_film_percent": 11, "width_of_hyperbolic_range_eV": 0.0, "absorption_of_a_small_sphere_in_water_um2_per_um3": {"400 to 700 nm": 9.1, "700 to 1350 nm": 4.5}, "mean_interband_ε2_from_800_to_2500_nm": 33}, "ground_state": {"method": "r²SCAN", "program": "dft", "energy_above_hull_meV_per_atom": 3, "magnetic_order": "none"}, "notes_on_the_results": {"notes": ["The free electrons' plasma energy is 4.24 eV (4.4 across c and 3.9 along c). The plasmon is given for light polarised across c, where the crystal conducts best. That polarisation's ε₁ first rises through zero at 0.92 eV, but with an ε₂ of 32 that is too damped to count as a plasmon. The lowest zero that is sharp, or has little loss, is the plasmon at 23.90 eV.", "Up to 8 eV, the mean ε₂ of the transitions between bands has a local peak of 37 at 2.1 eV. For light polarised across c, the ε₂ of the transitions between bands is already over 1 at 0.3 eV, the lowest energy that is looked at, so no onset is given. A clear window, in which it stays under 1 just above the plasmon, is looked for only where the plasmon lies under 5 eV.", "At 633 nm, depending on the polarisation, it reflects 59% across c and 56% along c, a contrast of 3 points.", "Between 0.5 and 5 eV, a small sphere of it in water absorbs with its most prominent peak at 1.52 eV, where its cross-section for each volume is 5.5 μm² per μm³ and ε is 7.3 + 24i for the polarisation that absorbs most. By 5 eV that cross-section has risen further, to 64. The sphere's plasmon needs ε₁ near −3.5 and a small ε₂.", "From 0.93 eV to 1.09 eV, ε₁ is negative for one polarisation and positive for another, and that is the widest of several such stretches. But to count as hyperbolic it has to be larger in size than ε₂ in both, and no such range is 0.05 eV wide. Within that stretch it comes nearest at 0.96 eV, where ε is 1.8 + 32i across c and −2.0 + 43i along c."]}, "run_times": {"this_property": ["r²SCAN single point with independent-particle optics (12 atoms, 324 k-points, 162-point k-mesh for the optics, 213 bands, k·p interpolation between the k-points): 2.6 min on 4 vCPUs (AMD EPYC)."]}}